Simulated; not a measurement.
{"formula": "GaTe", "space_group": "C2/m", "property": "the band gap in LAK, TASK, mTASK or HLE17, semilocal stand-ins for a hybrid", "method": {"name": "a meta-GGA made for gaps, starting from the crystal as relaxed in r²SCAN+rVV10", "program": "VASP 6.6.1", "settings": {"functional": "LAK"}, "run_in": "LAK", "in_general": "Each meta-GGA is self-consistent on the ground state's structure and magnetic order, without spin–orbit coupling. Against measured gaps, our mean signed errors for s–p semiconductors and for insulators over 4.5 eV were: TASK +0.1 and −0.5 eV, mTASK +0.4 and +0.5, LAK −0.2 and −2.4, HLE17 −0.3 and −1.7, and r²SCAN −0.6 and −2.5. All were low for oxides with empty d shells, and TASK averaged −0.7 in oxides and fluorides. VASP gives the levels, and our own scripts find the band edges. Any check in GPAW calls Libxc through a wrapper of our own for LAK and HLE17, and makes some of its PAW files afresh."}, "values": {"band_gap_in_LAK_in_eV": 1.48, "excess_of_the_least_direct_gap_over_the_band_gap_in_LAK_in_eV": 0.03}, "structure": {"cell": {"a": 17.595, "b": 4.084, "c": 10.542, "beta": 105.27}, "sites": [["Ga", "4i", 0.0629, 0, 0.0825], ["Ga", "4i", 0.2604, 0, 0.6987], ["Ga", "4i", 0.3623, 0, 0.5829], ["Te", "4i", 0.0409, 0, 0.3254], ["Te", "4i", 0.3395, 0, 0.3248], ["Te", "4i", 0.345, 0, 0.9481]], "relaxed_in": "r²SCAN+rVV10", "starting_structure": "a measured one from the Crystallography Open Database"}, "notes_on_the_results": {"notes": ["Band gap in LAK, by VASP, on the structure that r²SCAN+rVV10 gave: 1.48 eV, indirect, from the zone-boundary point k = (1, 0, −0.5) to a point near k = (0.95, 0, −0.29). At their nearest, the two edges' k-points lie 0.13 Å⁻¹ apart. The least direct gap is 1.50 eV, at a point near k = (1, 0, −0.37). Here k is in the reciprocal axes of the conventional cell.", "Band gap in r²SCAN+rVV10 itself, by our DFT code in the ground state: 1.31 eV, indirect, from the zone-boundary point k = (1, 0, −0.5) to a point near k = (0.95, 0, −0.29)."]}, "run_times": {"this_calculation": ["VASP, LAK ground state and band-edge search (12 atoms, 36 k-points): 4.8 min on 16 vCPUs (AMD EPYC)."]}}